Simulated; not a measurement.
{"material": "amorphous SiO₂/largely crystalline HfO₂ with an oxide layer of Sm, at 3.6×10¹⁴ cations/cm²", "family": "thinner and thicker dipole layers between amorphous silica and largely crystalline hafnia", "design": {"dopant": "Sm", "codopant": null, "share": 50, "cations": 4}, "added_cations_1e14_per_cm2": {"Sm": 3.63}, "method": "Learned potentials made this structure. NEP89 quenched the two films, and PET-MAD relaxed them, and then, with every mass set to 25 u, melted the middle of the stack at 5000 K, held it at 3200 K for 4.5 ps, cooled it to 1400 K in 9 ps and then to 100 K, and relaxed it. r²SCAN in our DFT code at 500 eV (PAW, Γ point, dipole correction) then relaxed it for up to 12 steps, towards 0.12 eV/Å. Atoms tagged 0 stayed where the potentials put them, and those tagged 2 moved as one body. The undoped stacks' and crystalline oxides' values were calculated beforehand in our DFT code, with the same PAW files. A threshold shift is the vacuum step of a blank, which is the same stack with a layer of HfO₂, less this stack's. The learned potential is poor for open 4f shells, so it melted Y in place of Sm, and only the DFT relaxation tells the two apart. There Sm is trivalent, with its 4f electrons held in the core, so their levels are left out of the gap. The blank's layer has as many cations as this one. What HSE06 adds to the blank is taken from a blank with eight. No cell was tested for whether bonds still join the silica to the hafnia.", "check_against_measurements": "At this dose the method failed its check. With La, Al and Y, mean shifts from the blank were 0.165 V off, where predicting no shift gives 0.166, though the three came out in the measured order. From the stack with no layer, which wasn't the check's zero, they were 0.05 V off. The measured values were interpolated or scaled from other doses, and the other elements and quantities are unchecked at this one. No measured shift was compared for Sm.", "limits": "There is no silicon channel, gate metal or fixed charge, and the layer was put at the interface by hand. The potentials have no explicit long-range electrostatics. PET-MAD's energies favour large dipoles more than r²SCAN's do, so it probably exaggerates differences between layers. The slab's free faces can set its gap. The melt's height is fixed by an assumed volume for each oxide, which the added thickness mostly repeats.", "note": "This is one small glass. Its step scatters from glass to glass by 0.6 to 1.2 V, depending on the layer, so only the mean of many is a prediction. A state's shares are as our DFT code divides it among the atoms, and another division would give other shares.", "caution": "Some of these results are doubtful; see the notes after them.", "zero_of_the_shifts": "The blank only adds HfO₂ to HfO₂, which should shift nothing, yet its vacuum step lies 0.21 ± 0.05 V from that of the stack with no layer, for an unknown cause. So the zero of these shifts is unsure by about that much, and those from the blank were mostly more negative than the measured ones.", "threshold_shift_of_all_cells_V": {"mean": -0.344, "standard_error": 0.074, "cells": 128, "mean_from_the_stack_with_no_layer": -0.13}, "r2SCAN": {"vacuum_step_hafnia_less_silica_eV": -0.173, "slab_gap_eV": 3.739, "highest_filled_state_shares": {"O": 0.96, "Si": 0.0, "Hf": 0.04, "Sm": 0.0}, "lowest_empty_state_shares": {"O": 0.58, "Si": 0.06, "Hf": 0.18, "Sm": 0.19}, "threshold_shift_V": -1.075, "largest_force_left_eV_per_angstrom": 0.115, "dopants": {"Sm": {"effective_coordination_number": 4.61, "oxygen_bond_angstrom": 2.306, "share_of_its_oxygens_on_Si": 0.56, "share_of_its_oxygens_on_Hf": 0.67}}, "Si_O_Si_bridges": 41, "oxygens_on_one_Si": 14, "O_O_bonds": 0}, "structure_from_the_learned_potentials": {"cell_angstrom": [10.5, 10.5, 28.0], "elements": "O O O O O O O O O O Si O O Si O Si O Si Si Si O O Si O Si Si O O O O O O O O O Si Si Si Si O O O O Si Si Si Si O O O O O O Si O Si Si Si O Si Si O O O Si O O O O O O O Hf O O Hf O O O Hf Hf O Hf O Hf Hf Hf Hf O Hf O O Hf O O O Hf Hf Hf O O O O O O O O O O O O Hf Hf O Hf Hf O O O Hf O O Hf O O O O O Hf O O O O O O Hf O O Hf O O O O Hf O Sm O Sm O Sm O Sm O O", "tags": "0000001010011001100101110011100000010111111100110101001010111010101111111112112222111122112121221122222111122212112212111111212121221221221122221111111111", "positions_angstrom": [[5.554, 1.892, 6.348], [6.562, 4.452, 5.839], [10.26, 9.547, 7.785], [0.335, 1.472, 8.904], [4.855, 10.169, 7.712], [3.696, 0.195, 5.371], [9.532, 4.671, 11.905], [0.95, 10.071, 5.458], [0.097, 6.608, 16.148], [6.982, 8.707, 7.813], [5.445, 3.518, 6.642], [3.822, 2.99, 16.415], [4.995, 1.203, 11.298], [2.313, 3.588, 6.275], [0.058, 5.784, 8.05], [3.495, 7.531, 9.777], [3.858, 6.769, 11.127], [0.138, 5.9, 6.436], [1.889, 1.726, 8.507], [5.455, 9.718, 14.145], [4.656, 7.613, 8.617], [2.121, 6.972, 9.103], [4.737, 2.898, 17.778], [8.089, 3.851, 9.755], [2.177, 0.62, 5.832], [10.296, 10.442, 9.114], [7.075, 4.114, 12.146], [2.497, 0.564, 11.834], [8.94, 2.158, 11.564], [8.821, 9.131, 5.754], [3.919, 3.954, 6.184], [5.776, 3.847, 8.232], [0.394, 7.495, 6.086], [2.238, 0.575, 7.44], [6.264, 9.827, 5.572], [5.81, 10.298, 11.394], [7.304, 8.705, 6.2], [3.461, 1.686, 11.164], [0.877, 6.006, 9.471], [2.227, 5.234, 13.051], [8.9, 0.058, 9.932], [6.128, 5.536, 10.224], [3.254, 9.117, 10.187], [1.994, 4.16, 11.849], [7.601, 5.665, 6.282], [6.919, 4.729, 9.036], [8.746, 0.544, 11.475], [5.146, 9.369, 12.558], [7.612, 5.646, 7.904], [1.544, 4.785, 10.391], [9.173, 5.46, 5.835], [0.964, 2.987, 12.223], [2.057, 3.175, 7.823], [10.387, 9.056, 6.242], [0.791, 9.763, 10.199], [5.102, 0.3, 6.228], [6.556, 5.652, 11.793], [5.566, 8.991, 8.578], [10.273, 6.726, 10.46], [2.062, 9.613, 11.171], [8.406, 3.637, 11.332], [7.103, 7.134, 5.745], [7.861, 6.66, 11.752], [1.957, 2.213, 5.409], [9.452, 6.309, 11.788], [1.336, 4.87, 5.925], [5.954, 9.48, 10.049], [10.047, 6.838, 13.181], [5.692, 6.028, 13.132], [1.868, 8.59, 12.393], [2.998, 1.77, 9.652], [7.261, 0.199, 11.929], [4.727, 7.665, 17.118], [1.89, 8.35, 15.064], [8.186, 1.654, 19.051], [1.159, 7.173, 21.096], [4.526, 0.591, 14.472], [8.958, 2.213, 14.313], [8.158, 5.808, 22.572], [9.909, 4.508, 22.201], [4.661, 1.924, 21.099], [4.661, 5.805, 22.568], [9.791, 0.518, 18.466], [7.518, 0.746, 16.48], [2.87, 10.057, 15.368], [0.203, 1.8, 13.582], [6.407, 9.757, 22.198], [6.412, 4.512, 22.199], [9.846, 9.318, 15.97], [6.621, 0.595, 18.328], [6.407, 8.284, 20.806], [0.847, 9.603, 18.354], [1.158, 1.922, 21.1], [1.515, 4.313, 17.839], [1.158, 8.613, 22.621], [8.157, 0.555, 22.576], [7.9, 9.177, 16.261], [1.208, 7.829, 17.134], [9.907, 9.759, 22.199], [2.91, 3.034, 20.815], [9.909, 3.034, 20.813], [8.156, 8.614, 22.618], [4.662, 3.364, 22.626], [2.904, 6.645, 16.842], [4.499, 7.046, 18.938], [5.401, 5.964, 16.249], [2.404, 0.95, 16.755], [4.655, 0.555, 22.571], [9.909, 8.284, 20.809], [2.909, 8.285, 20.809], [6.304, 3.467, 14.845], [8.158, 7.172, 21.094], [2.579, 0.106, 18.594], [7.63, 7.342, 15.499], [4.658, 7.173, 21.094], [2.91, 4.508, 22.201], [1.369, 6.977, 18.942], [1.16, 5.804, 22.569], [9.855, 0.05, 12.548], [6.804, 5.651, 15.015], [1.039, 3.171, 14.984], [6.308, 2.637, 17.473], [1.283, 2.666, 16.934], [1.209, 1.626, 18.918], [8.16, 3.365, 22.626], [8.318, 9.663, 18.313], [9.906, 5.756, 20.614], [9.868, 2.04, 17.006], [8.159, 1.922, 21.101], [4.517, 1.411, 18.662], [1.158, 3.362, 22.629], [2.901, 0.506, 20.614], [6.974, 9.74, 14.5], [2.909, 5.757, 20.615], [9.904, 0.506, 20.616], [2.89, 5.548, 18.563], [4.658, 8.613, 22.622], [6.406, 0.507, 20.615], [7.937, 2.642, 15.924], [3.19, 9.159, 17.264], [1.156, 0.554, 22.573], [6.41, 5.756, 20.611], [6.412, 3.035, 20.812], [2.907, 9.76, 22.199], [4.335, 4.109, 18.708], [10.457, 5.18, 14.736], [1.331, 0.359, 14.367], [4.408, 2.854, 14.402], [8.494, 4.637, 15.602], [0.088, 8.877, 13.974], [3.418, 3.171, 11.893], [3.437, 7.137, 13.156], [5.966, 9.282, 17.391], [4.494, 8.595, 14.875]]}, "structure_after_r2SCAN": {"cell_angstrom": [10.5, 10.5, 28.0], "elements": "O O O O O O O O O O Si O O Si O Si O Si Si Si O O Si O Si Si O O O O O O O O O Si Si Si Si O O O O Si Si Si Si O O O O O O Si O Si Si Si O Si Si O O O Si O O O O O O O Hf O O Hf O O O Hf Hf O Hf O Hf Hf Hf Hf O Hf O O Hf O O O Hf Hf Hf O O O O O O O O O O O O Hf Hf O Hf Hf O O O Hf O O Hf O O O O O Hf O O O O O O Hf O O Hf O O O O Hf O Sm O Sm O Sm O Sm O O", "tags": "0000001010011001100101110011100000010111111100110101001010111010101111111112112222111122112121221122222111122212112212111111212121221221221122221111111111", "positions_angstrom": [[5.554, 1.892, 6.348], [6.562, 4.452, 5.839], [10.26, 9.547, 7.785], [0.335, 1.472, 8.904], [4.855, 10.169, 7.712], [3.696, 0.195, 5.371], [9.551, 4.577, 11.79], [0.95, 10.071, 5.458], [-0.404, 7.131, 16.152], [6.982, 8.707, 7.813], [5.445, 3.518, 6.642], [3.428, 3.001, 16.379], [5.006, 1.156, 11.218], [2.313, 3.588, 6.275], [0.058, 5.784, 8.05], [3.478, 7.506, 9.757], [3.82, 6.713, 11.09], [0.138, 5.9, 6.436], [1.889, 1.726, 8.507], [5.206, 9.84, 14.154], [4.656, 7.613, 8.617], [2.122, 6.937, 9.054], [4.369, 2.91, 17.712], [8.04, 3.767, 9.708], [2.177, 0.62, 5.832], [10.296, 10.442, 9.114], [7.076, 4.111, 12.114], [2.51, 0.511, 11.82], [8.886, 2.106, 11.552], [8.821, 9.131, 5.754], [3.919, 3.954, 6.184], [5.776, 3.847, 8.232], [0.394, 7.495, 6.086], [2.238, 0.575, 7.44], [6.264, 9.827, 5.572], [5.762, 10.239, 11.398], [7.304, 8.705, 6.2], [3.468, 1.605, 11.118], [0.887, 5.986, 9.476], [2.43, 4.992, 13.106], [8.862, 0.055, 9.872], [6.196, 5.593, 10.215], [3.198, 9.067, 10.205], [2.01, 4.063, 11.824], [7.601, 5.665, 6.282], [6.919, 4.729, 9.036], [8.675, 0.486, 11.424], [5.03, 9.38, 12.57], [7.612, 5.646, 7.904], [1.559, 4.767, 10.404], [9.173, 5.46, 5.835], [0.973, 2.898, 12.182], [2.057, 3.175, 7.823], [10.387, 9.056, 6.242], [0.758, 9.752, 10.205], [5.102, 0.3, 6.228], [6.616, 5.669, 11.786], [5.566, 8.991, 8.578], [10.322, 6.7, 10.504], [2.009, 9.57, 11.198], [8.376, 3.593, 11.282], [7.103, 7.134, 5.745], [7.952, 6.631, 11.82], [1.957, 2.213, 5.409], [9.534, 6.207, 11.836], [1.336, 4.87, 5.925], [5.934, 9.403, 10.069], [10.157, 6.647, 13.248], [5.704, 6.07, 13.072], [1.768, 8.569, 12.424], [3.02, 1.7, 9.608], [7.216, 0.114, 11.921], [4.373, 7.738, 17.048], [1.617, 8.469, 15.153], [7.855, 1.675, 18.976], [0.779, 7.186, 21.024], [4.264, 0.697, 14.401], [8.685, 2.231, 14.266], [7.779, 5.82, 22.5], [9.529, 4.521, 22.128], [4.282, 1.937, 21.027], [4.282, 5.817, 22.496], [9.383, 0.494, 18.231], [7.359, 0.795, 16.58], [2.594, 10.173, 15.295], [-0.039, 1.84, 13.516], [6.027, 9.77, 22.126], [6.032, 4.524, 22.127], [9.542, 9.729, 16.244], [6.269, 0.64, 18.334], [6.028, 8.297, 20.734], [0.542, 9.67, 18.471], [0.778, 1.935, 21.028], [1.088, 4.595, 17.325], [0.778, 8.626, 22.549], [7.777, 0.568, 22.503], [7.583, 9.219, 16.321], [0.923, 8.04, 17.204], [9.527, 9.771, 22.127], [2.53, 3.046, 20.742], [9.53, 3.047, 20.74], [7.776, 8.626, 22.546], [4.283, 3.377, 22.553], [2.562, 6.739, 16.762], [4.123, 7.024, 18.839], [5.1, 6.137, 16.041], [2.024, 0.966, 16.69], [4.276, 0.568, 22.499], [9.529, 8.297, 20.737], [2.529, 8.298, 20.737], [6.072, 3.613, 14.811], [7.779, 7.185, 21.021], [2.24, 0.196, 18.557], [7.497, 7.458, 15.325], [4.278, 7.185, 21.022], [2.53, 4.521, 22.129], [0.993, 6.968, 18.874], [0.78, 5.816, 22.497], [9.743, -0.01, 12.51], [6.635, 5.726, 14.991], [0.815, 3.081, 14.928], [5.923, 2.625, 17.38], [0.976, 2.704, 16.908], [0.87, 1.74, 18.826], [7.78, 3.378, 22.553], [7.898, 9.638, 18.387], [9.526, 5.768, 20.541], [9.545, 2.215, 16.936], [7.779, 1.934, 21.028], [4.143, 1.465, 18.633], [0.779, 3.375, 22.556], [2.522, 0.519, 20.542], [6.71, 9.898, 14.573], [2.529, 5.77, 20.542], [9.525, 0.519, 20.543], [2.511, 5.613, 18.464], [4.279, 8.625, 22.55], [6.026, 0.519, 20.542], [7.685, 2.677, 15.876], [2.905, 9.252, 17.277], [0.776, 0.566, 22.501], [6.031, 5.769, 20.539], [6.032, 3.048, 20.739], [2.528, 9.772, 22.127], [3.894, 4.125, 18.615], [10.359, 5.258, 15.203], [1.068, 0.375, 14.269], [4.062, 3.104, 14.295], [8.261, 4.697, 15.742], [-0.268, 8.835, 14.127], [3.425, 3.104, 11.774], [3.374, 7.112, 13.169], [5.651, 9.326, 17.312], [4.239, 8.712, 14.871]]}, "notes_on_the_results": {"known_limit": "Where our DFT code holds a lanthanide's 4f shell in the core, it uses pslibrary's PAW files with an added f projector. That projector was set by agreement with VASP, so a repeat in VASP isn't wholly independent. "}, "run_times": ["melt and quench of 2 cells with the learned potential PET-MAD, 64 runs (154 atoms): 2,962 to 6,970 s each on 4 vCPUs (AMD EPYC).", "r²SCAN relaxation in our DFT code, 128 runs (154 atoms): 125 to 928 s each on 16 vCPUs (AMD EPYC, Intel Xeon).", "HSE06 single point in our DFT code, 4 runs (154 atoms): 391 to 704 s each on 16 vCPUs (AMD EPYC, Intel Xeon)."]}